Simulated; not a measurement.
{"formula": "AgZn2AlO4", "space_group": "I-42m", "property": "Bader charges", "method": {"name": "r²SCAN, with Bader's analysis of the density", "program": "our DFT code", "known_error": "In our tests on over 100 crystals, our DFT code's and VASP's mean charges of an element differed by 0.01 e in the median, and by about 0.3 e at most, in perchlorates, where our DFT code's match a calculation with all the electrons."}, "notes": ["A Bader charge is not an oxidation state: in a salt it's usually smaller, and in an alloy it also counts how the atoms share the space.", "Our own script averages the atoms' charges, and gives any maximum of the density on a bond between two like atoms of a non-metal or metalloid to those atoms.", "The remaining notes are on the crystal's structure and ground state.", "r²SCAN puts Cu's and Ag's filled d levels too high, so such a compound's gap is typically 0.8 to 1.5 eV too narrow, and can close."], "structure": {"cell": {"a": 4.816, "c": 8.355}, "sites": [["Ag", "2a", 0, 0, 0], ["Zn", "4d", 0, 0.5, 0.25], ["Al", "2b", 0, 0, 0.5], ["O", "8i", 0.2025, 0.2025, 0.3679]], "relaxed_in": "r²SCAN", "starting_structure": "a calculated one from the Alexandria database"}, "values": {"mean_charges_e": {"Ag": 0.58, "Zn": 1.3, "Al": 2.55, "O": -1.43}, "mean_basin_volumes_Å3": {"Ag": 18.3, "Zn": 10.4, "Al": 3.5, "O": 13.6}}, "ground_state": {"method": "r²SCAN", "program": "our DFT code", "energy_above_hull_meV_per_atom": 91, "magnetic_order": "none"}, "run_times": {"this_property": ["Our DFT code, r²SCAN single point with Bader charges (8 atoms, 432 k-points): 14 s on 4 vCPUs (AMD EPYC)."]}}